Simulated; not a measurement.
{"formula": "Cs6U5O12(AsO4)4", "space_group": "P-1", "property": "spin–orbit splittings at the band edges", "method": {"name": "r²SCAN with spin–orbit coupling", "program": "dft", "known_error": "In our tests on 11 semiconductors with no atom heavier than tellurium, r²SCAN's split-off energies were typically 5% under the measured ones (in Carrier and Wei, arXiv:cond-mat/0403409), while its gaps are usually too narrow, and its spin splittings have had only one test against measurement (Sakano et al., arXiv:1205.3005)."}, "notes": ["The bands, and so the gap, were made self-consistent with spin–orbit coupling, with no atom moved.", "The crystal has an inversion, which with time reversal keeps every level twofold, so no band's spins are split.", "Coordinates of k are in the reciprocal axes of the conventional cell.", "The remaining notes are on the crystal's structure and ground state.", "Where empty 5f levels set the gap, that in r²SCAN can be far narrower than a hybrid functional's, and we haven't tested it against measurement.", "With spin–orbit coupling a gap in r²SCAN is usually too narrow, so it needn't be nearer the real one than the gap without."], "caution": "The crystal's structure or ground state is in some doubt; see the notes after the results.", "structure": {"cell": {"a": 7.831, "b": 9.364, "c": 11.99, "alpha": 75.54, "beta": 73.59, "gamma": 86.7}, "sites": [["Cs", "2i", 0.3787, 0.2989, 0.0297], ["Cs", "2i", 0.4358, 0.3747, 0.3718], ["Cs", "2i", 0.4925, 0.1233, 0.7336], ["U", "1a", 0, 0, 0], ["U", "2i", 0.0116, 0.6239, 0.2216], ["U", "2i", 0.0493, 0.0161, 0.6557], ["As", "2i", 0.105, 0.6888, 0.5069], ["As", "2i", 0.1358, 0.6769, 0.8845], ["O", "2i", 0.0151, 0.4332, 0.1317], ["O", "2i", 0.0235, 0.7225, 0.3838], ["O", "2i", 0.0259, 0.7427, 0.0083], ["O", "2i", 0.0363, 0.424, 0.3763], ["O", "2i", 0.04, 0.1179, 0.8116], ["O", "2i", 0.0755, 0.8675, 0.5215], ["O", "2i", 0.1688, 0.8329, 0.7701], ["O", "2i", 0.1737, 0.0562, 0.265], ["O", "2i", 0.228, 0.391, 0.7327], ["O", "2i", 0.2385, 0.0153, 0.9814], ["O", "2i", 0.2524, 0.6339, 0.1765], ["O", "2i", 0.2724, 0.0844, 0.5733], ["O", "2i", 0.315, 0.6406, 0.4766], ["O", "2i", 0.3292, 0.6023, 0.891]], "relaxed_in": "r²SCAN", "starting_structure": "a measured one from the Crystallography Open Database"}, "values": {"r²SCAN_gap_without_the_coupling_eV": 2.41, "r²SCAN_gap_with_the_coupling_eV": 2.08, "valence_top_at": "zone-boundary point k = (0, 0.5, 0)", "conduction_bottom_at": "zone-boundary point k = (0, 0.5, 0)", "valence_spin_splitting_meV": 0, "valence_spin_splitting_coefficient_α_eV_Å": 0, "conduction_spin_splitting_meV": 0, "conduction_spin_splitting_coefficient_α_eV_Å": 0}, "ground_state": {"method": "r²SCAN", "program": "dft", "energy_above_hull_meV_per_atom": 0, "magnetic_order": "none"}, "notes_on_the_results": {"notes": ["Without the coupling, neither edge is a threefold level that lies clear of the other bands, so no split-off energy is given.", "The remaining notes are on the crystal's structure and ground state.", "The ground state's band edges weren't searched for again with spin–orbit coupling, so its gap with that may be too wide."]}, "run_times": {"this_property": ["r²SCAN+SOC single point with band energies (43 atoms, 12 k-points, with a search for the band edges over many further k-points): 68 s on 16 vCPUs (Intel Xeon)."]}}